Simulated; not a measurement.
{"formula": "Sr2NdCu2GaO7", "space_group": "Ima2", "property": "refractive index and optical absorption", "method": {"name": "r²SCAN by independent particles, moved to HSE06's gap, without excitons, local fields, phonons or spin–orbit coupling", "program": "our DFT code", "known_error": "We have no test on magnets or with 4f electrons held in the core, and in our tests on 54 other crystals with direct gaps over 1.2 eV, it missed the refractive index measured below the gap by 3% on average."}, "notes": ["The onsets share the error of HSE06's gap. In our tests on nine magnetic oxides of copper, HSE06's gap was always wider than the measured one, by 1.4 eV on average.", "Coordinates of k are in the reciprocal axes of the conventional cell.", "The remaining notes are on the crystal's structure and ground state.", "Nd is calculated as trivalent, with its 4f electrons held in the core, so their moment and levels are left out. Its PAW file is pslibrary's, regenerated with an added f projector that was set by agreement with VASP.", "r²SCAN can choose the wrong magnetic order, or give one to a crystal that really has none."], "caution": "Some of these results are doubtful; see the notes after them.", "values": {"refractive_index_at_long_wavelengths": 2.12, "electronic_permittivity": 4.51, "refractive_index_at_589_nm": 2.25, "refractive_index_at_589_nm_by_polarisation": {"along a": 1.96, "along b": 2.4, "along c": 2.37}, "birefringence_at_long_wavelengths": 0.307, "birefringence_at_589_nm": 0.439, "abbe_number": 9.3, "onset_of_direct_absorption_at_1_per_μm_eV": 3.27, "onset_above_band_gap_eV": 0.57, "onset_of_direct_absorption_at_10_per_μm_eV": 3.46, "direct_absorption_at_589_nm_per_μm": 0, "efficiency_of_an_ideal_solar_cell_0.5_μm_thick_by_direct_absorption_percent": 1.9}, "structure": {"cell": {"a": 23.022, "b": 5.535, "c": 5.424}, "sites": [["Sr", "8c", 0.1524, 0.0174, 0], ["Nd", "4a", 0, 0, 0.0033], ["Cu", "8c", 0.0756, 0.501, 0.0037], ["Ga", "4b", 0.25, 0.5705, 0.9637], ["O", "4b", 0.25, 0.6233, 0.6179], ["O", "8c", 0.0661, 0.2481, 0.2522], ["O", "8c", 0.0686, 0.7505, 0.7544], ["O", "8c", 0.1771, 0.046, 0.5275]], "relaxed_in": "r²SCAN", "starting_structure": "a calculated one from the Materials Project"}, "ground_state": {"method": "r²SCAN", "program": "our DFT code", "energy_above_hull_meV_per_atom": 0, "magnetic_order_without_4f_moments": "antiferromagnetic"}, "notes_on_the_results": {"notes": ["Every transition is moved up by 2.22 eV, which makes the least direct gap 3.26 eV, as in HSE06. The band gap in HSE06 is 2.70 eV, and without phonons nothing is absorbed between the two.", "The transition across r²SCAN's least direct gap, at the zone-boundary point k = (0, 0.5, 0.5), is weak: its Kane energy 2|p|²/m is 0.06 eV, as a mean over polarisations (0.17 along a, 0.00 along b and 0.00 along c). No transition at that point up to 3.0 eV higher has a mean Kane energy of 1 eV.", "The polarisations' onsets lie close together: their spread, from where one reaches 1 per μm to where all do, is 0.04 eV.", "Up to 10 eV, the mean ε₂, smoothed, has peaks of 10 at 3.6 eV and 2.3 at 7.2 eV.", "Sunlight (AM1.5G) offers 4.0 mA/cm² above the band gap of 2.70 eV, of which a film 500 nm thick on a mirror, with no reflection at its front, absorbs 0.9 by direct transitions. With only the radiative loss of a perfect absorber with that gap, a film's efficiency would be 1.9%. With so indirect a gap a real film also absorbs with a phonon's help, as silicon does, and could be far more efficient. That is as uncertain as the absorption near the edge.", "The shift exceeds the gap that it corrects, so the strength of the absorption near the edge is uncertain. Where that absorption is strong, the index is uncertain too, even at long wavelengths. In a magnet one shift for all transitions is crude, and those within an ion's own shell, which colour many such crystals, are missing. The 4f electrons of Nd are held in the core, so every transition from or to them is missing, and the real crystal can absorb light below these onsets.", "The remaining notes are on the crystal's structure and ground state.", "Without a U, the gap in r²SCAN of a compound with moments on an open d shell can be several times too narrow."]}, "run_times": {"this_property": ["Our DFT code, HSE06 single point with band energies (26 atoms, 25 k-points, bands at 4 k-points, spin-polarised): 24 min on 16 vCPUs (AMD EPYC).", "Our DFT code, r²SCAN single point with independent-particle optics, 2 runs (26 atoms, 147 k-points, spin-polarised): 2.9 min (1 k-point for the optics, 64 empty bands) and 72 min (106 empty bands) on 16 vCPUs (AMD EPYC).", "Together these used 26 vCPU-hours."]}}